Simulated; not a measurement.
{"formula": "Ba2LuIrO6", "space_group": "Fm-3m", "property": "plasma frequency and Fermi velocity", "method": {"name": "r²SCAN", "program": "The DFT code and BoltzTraP2 26.3.1", "known_error": "In our tests on 28 metals, its plasma frequencies missed the measured ones by 13% in the median and were mostly too high, most of all in the magnets Fe and FeSn, at 1.7 and 2.6 times the measured."}, "notes": ["BoltzTraP2 interpolated the bands from 816 irreducible k-points. The sums over the Fermi surface are at 300 K, without spin–orbit coupling. The plasma frequency is Drude's, unscreened. All electrons are taken to have one mean free path λ, which isn't calculated. Correlations that make electrons heavier are left out.", "These are the figures of the magnetic order that is given, and can change much with that order.", "The remaining notes are on the crystal's structure and ground state.", "Without a U, r²SCAN can turn an insulating oxide or halide with moments into a metal.", "The magnetic orders were compared without spin–orbit coupling, which is strong on Ir, and can change which is lowest.", "r²SCAN can give a metal moments that are too large, or that the real one lacks, and can choose the wrong order."], "caution": "The crystal's structure or ground state is in some doubt; see the notes after the results.", "values": {"plasma_frequency_eV": 1.83, "rms_fermi_velocity_1e5_m_per_s": 2.4, "resistivity_times_mean_free_path_1e-16_ohm_m2": 38.0, "spin_polarisation_of_current_percent": -100}, "structure": {"cell": {"a": 8.285}, "sites": [["Ba", "8c", 0.25, 0.25, 0.25], ["Lu", "4a", 0, 0, 0], ["Ir", "4b", 0.5, 0.5, 0.5], ["O", "24e", 0.2623, 0, 0]], "relaxed_in": "r²SCAN", "starting_structure": "a calculated one from the Open Quantum Materials Database"}, "ground_state": {"method": "r²SCAN", "program": "dft", "energy_above_hull_meV_per_atom": 0, "magnetic_order": "ferromagnetic"}, "notes_on_the_results": {"notes": ["The mean plasma frequency is 0.00 eV for the majority spin and 1.83 eV for the minority spin, which add in squares. In these sums the two spins have 0.00 and 0.31 states per eV and atom. With one relaxation time, the current's spin polarisation is 100%, in favour of the minority spin.", "The remaining notes are on the crystal's structure and ground state.", "The Ir ions lie on a symmetry axis and, by a rough count from the net moment, may have their d level partly filled. Uniform strains that split it led to no clearly lower state, but no run started from a Jahn–Teller distortion that alternates from ion to ion. So r²SCAN could have missed a gap that needs such a distortion, or an order of the orbitals or charges.", "By the formula's charges, its Ir has four 5d electrons, and in an octahedron spin–orbit coupling usually leaves such an ion with no moment (J = 0). So the real crystal may well have no moments on Ir, and no order of them. In our tests K₂OsBr₆ and Ba₂YIrO₆ kept their moments even with the coupling, though both are really non-magnetic (Warzanowski et al., doi:10.1103/PhysRevB.108.125120, 2023; and Hammerath et al., arXiv:1707.06027, 2017)."]}, "run_times": {"this_property": ["r²SCAN single point with band energies, 9 runs (10 atoms, 1,024 k-points, spin-polarised): from 11 s (bands at 29 k-points) to 32 s (bands at 816 k-points) on 16 vCPUs (AMD EPYC), summing to 3.5 min.", "BoltzTraP2, band interpolation and Boltzmann transport, 5 runs (10 atoms, 3 bands): from 3 s (29 irreducible k-points) to 13 s (816 irreducible k-points) on 4 vCPUs (AMD EPYC), summing to 28 s.", "Together these used 57 vCPU-minutes."]}}